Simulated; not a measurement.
{"formula": "Hf2InC", "space_group": "P6_3/mmc", "property": "pair of antisites", "of": {"defect": "Hf and In on each other's sites", "charge": 0}, "method": {"name": "r²SCAN supercell, relaxed in a fixed cell", "program": "dft", "known_error": "It wasn't checked against measurement; in our tests larger cells changed it by up to 0.52 eV, and may change it by more where the two atoms aren't neighbours or leave their sites."}, "notes": ["Two nearby atoms of unlike elements, from among Hf and In, were exchanged in a supercell of 72 atoms that repeats every 9.9 Å, and all atoms were relaxed in the fixed cell.", "The values leave out spin–orbit coupling."], "structure": {"cell": {"a": 3.314, "c": 14.784}, "sites": [["Hf", "4f", "1/3", "2/3", 0.5824], ["In", "2c", "1/3", "2/3", 0.25], ["C", "2a", 0, 0, 0]], "relaxed_in": "r²SCAN", "starting_structure": "a calculated one from the Materials Project"}, "values": {"energy_to_exchange_two_nearby_atoms_eV": 5.21}, "ground_state": {"method": "r²SCAN", "program": "dft", "energy_above_hull_meV_per_atom": 0, "magnetic_order": "none"}, "notes_on_the_results": {"notes": ["The pair is Hf–In (3.13 Å), whose exchange takes 5.21 eV.", "The mean distance to the atoms that were nearest to each site goes from 2.27 to 2.46 Å with In on Hf's site (3 C) and from 3.22 to 3.19 Å with Hf on In's site (7 In and 5 Hf, which end at 2.99 to 3.35 Å).", "The final run's finer k-points raised the swap's energy by 0.09 eV, which is included. A learned potential (PET-OMat) gave DFT its first guess, and found no other low minimum by pushing the atoms around this pair, leaving aside any in which it goes back."]}, "run_times": {"this_property": ["The learned potential PET-OMat, relaxations of a supercell with an antisite pair (72 atoms, 1 defect position): 24 s on 16 vCPUs (AMD EPYC).", "r²SCAN relaxation in a fixed cell, 2 runs (72 atoms, 18 k-points): 2.4 min (4 steps) and 3.8 min (6 steps) on 16 vCPUs (Intel Xeon).", "r²SCAN single point, 2 runs (8 atoms): 5 s (162 k-points) and 22 s (1,296 k-points) on 4 vCPUs (AMD EPYC).", "r²SCAN single point (72 atoms, 144 k-points): 5.4 min on 16 vCPUs (AMD EPYC).", "Together these used 3.2 vCPU-hours.", "Its runs, timed or not, include those on the perfect crystal."]}}